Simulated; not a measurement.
{"formula": "RbNaNi2Cl8", "space_group": "R-3", "property": "electric field gradients and quadrupole couplings", "method": {"name": "r²SCAN+U+rVV10 (U = 2.4 eV on Ni)", "program": "our DFT code", "known_error": "In our tests on 74 crystals, none a known magnet or with a U, 83 quadrupole couplings lay typically 10% from the measured ones, but small ones can be far off, and in four salts with nearly degenerate d orbitals Fe's Mössbauer splittings were mostly 1.6 to 3 times too large."}, "notes": ["The gradients are for atoms at rest. Vzz is the tensor's principal value of largest size. A coupling is the size of eQVzz/h, for the isotope's tabulated quadrupole moment Q (Stone, IAEA, INDC(NDS)-0833, 2021). A site's number counts its element's sites in the structure's order.", "The gradient at Ni is less sure than the known error says. In our repeats of gradients over 0.3 × 10²¹ V/m² that passed our other checks, our DFT code's and VASP's sizes differed by over a quarter at 17 of 48 sites of Ni and 12 of 44 of Ir, against 4% of all others.", "The gradients are those of the magnetic state, whose order, uneven filling of the orbitals or slight distortion can give a site a gradient or an asymmetry that the structure's symmetry forbids. Where it makes a site's atoms differ, the largest is given. An NQR line leaves out the hyperfine field of that order, which would split it.", "The remaining notes are on the crystal's structure and ground state.", "In our tests on five chlorides and bromides, the gap in r²SCAN with a U was up to 1.5 eV too narrow.", "r²SCAN+U+rVV10 can choose the wrong magnetic order, or give one to a crystal that really has none."], "caution": "The crystal's structure or ground state is in some doubt; see the notes after the results.", "values": {"sites": {"Rb": {"Vzz_1e21_V_per_m2": -1.13, "asymmetry": 0.01, "isotope": "87Rb", "quadrupole_coupling_size_MHz": 3.65, "highest_NQR_line_MHz": 1.82}, "Na": {"Vzz_1e21_V_per_m2": -0.084, "asymmetry": 0.03, "isotope": "23Na", "quadrupole_coupling_size_MHz": 0.211, "highest_NQR_line_MHz": 0.105}, "Ni": {"Vzz_1e21_V_per_m2": 0.133, "asymmetry": 0.61, "isotope": "61Ni", "quadrupole_coupling_size_MHz": 0.521, "highest_NQR_line_MHz": 0.276}, "Cl1": {"Vzz_1e21_V_per_m2": 14.9, "asymmetry": 0.0, "Vzz_axis": "along c (towards a neighbouring Ni)", "isotope": "35Cl", "quadrupole_coupling_size_MHz": 29.4, "highest_NQR_line_MHz": 14.7}, "Cl2": {"Vzz_1e21_V_per_m2": 14.7, "asymmetry": 0.16, "Vzz_axis": "towards a neighbouring Ni", "isotope": "35Cl", "quadrupole_coupling_size_MHz": 29.0, "highest_NQR_line_MHz": 14.5}}}, "structure": {"cell": {"a": 6.317, "c": 26.943}, "sites": [["Rb", "3a", 0, 0, 0], ["Na", "3b", 0, 0, 0.5], ["Ni", "6c", 0, 0, 0.2519], ["Cl", "6c", 0, 0, 0.3317], ["Cl", "18f", -0.0035, 0.3553, 0.4395]], "relaxed_in": "r²SCAN+U+rVV10 (U = 2.4 eV on Ni)", "starting_structure": "a calculated one from the Alexandria database"}, "ground_state": {"method": "r²SCAN+U+rVV10", "program": "our DFT code", "energy_above_hull_meV_per_atom": 177, "magnetic_order": "antiferromagnetic"}, "notes_on_the_results": {"notes": ["By Löwdin's projections, Cl1's p orbital along the axis of Vzz holds 1.66 electrons, and the two across it 1.92 each on average; Cl2's p orbital along the axis of Vzz holds 1.68 electrons, and the two across it 1.92 each on average. These counts move charge from anions to cations, so they compare only between sites with like neighbours, and to about 0.03 electron. In our tests such counts followed large changes of a gradient, but not always those of about 10%.", "The remaining notes are on the crystal's structure and ground state.", "The electrons with a U may settle in several states, and this is the lowest that a search found in this cell."]}, "run_times": {"this_property": ["Our DFT code, r²SCAN+U+rVV10 single point with electric field gradients (24 atoms, 100 k-points, spin-polarised): 78 s on 16 vCPUs (Intel Xeon).", "Our DFT code, r²SCAN+U+rVV10 single point (24 atoms, 100 k-points, spin-polarised): 99 s on 16 vCPUs (Intel Xeon).", "Together these used 47 vCPU-minutes."]}}